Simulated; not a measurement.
{"film": "amorphous In–Ga oxide (In:Ga = 1:1)", "defect": "one added H", "method": "Plane-wave PAW DFT in VASP 6.6.1, with the potentials In_d, Ga_d_GW, Zn, O and H, at 450 eV, in a periodic amorphous cell of about 72 metal atoms, made self-consistent at the one k-point (¼, ¼, ¼). Each run begins with a rough one in PBEsol, which in a charged cell gives a BRMIX warning, as it starts from neutral atoms. Every run is a single point at a structure that r²SCAN relaxed in our DFT code, in a cell that a learned potential had quenched. A defect's structure is a minimum from a search about one site. It needn't be the lowest there, nor its charge the stable one. The cell has one defect for about 100 O, and a uniform background cancels any charge. Its O are matched to the perfect film's by the least movement, which also names any vacant site, and a distance from the defect is from the nearest of that site and its H. r²SCAN and LAK are meta-GGAs, and HSE06 is a screened hybrid. A quadrupole coupling, as NMR sees it, is C_Q = eQV_zz/h, where V_zz is the largest principal value in size of the electric field gradient at the nucleus, with the atoms at rest and no spin. η is that tensor's asymmetry, from 0 to 1, and near 1 the sign of C_Q means little. Q is 2.85783 for ²H, −25.58 for ¹⁷O, 772 for ¹¹⁵In, 107 for ⁷¹Ga and 122 for ⁶⁷Zn, in mb (Pyykkö, Mol. Phys. 116, 1328, 2018), the last good to 8%. The cores are frozen, so their polarisation is left out. The atoms described are any H, any hydroxyl's O, the nearest metal to any H on metal and, where electrons are trapped, the nearby metal or pair of metals whose spheres gain most s electrons in r²SCAN. Beside an H, those must also match the metals that hold the electrons in our DFT code. If that leaves no O or no metal, the most changed one is added, which is that within 4 Å whose 1s level the defect moves most, up or down. In, Ga and Zn count as bonded to O within 2.65, 2.35 and 2.5 Å, and to H within 2.45, 2.2 and 2.25, and H to O within 1.3.", "film's_making": "The film is modelled by 8 cubic, periodic and stoichiometric cells of 180 atoms, with no surface and no hydrogen of their own. A learned potential cooled each from a melt, at 10 K/ps from 1,900 to 700 K, at no pressure. r²SCAN relaxed the cells to zero pressure, though a cube keeps a shear stress of about 1 GPa, and aged them: it put a vacancy (neutral, and +2) or a proton at each O, or a hydride beside each metal atom, relaxed, undid that and relaxed again, and kept any form that was over 0.04 eV lower with no O–O or metal–metal bond. A wider search can still find lower ones. A sputtered or ALD film isn't made so, and its structure may differ.", "known_errors": "Against PySCF's r²SCAN with all electrons in 11 small molecules, the gradients at In, Ga and Zn were on average 10 to 12% too small with the usual potentials, and 2 to 4% with semicore ones, which free the next s and p shells. With either they were about 4% too small at O, and 3% too large at H. In four cells of amorphous InGaZnO₄, semicore potentials raised In's by 10%, Ga's by 9% and Zn's by 4%. No value here is corrected for that. In five defects' cells with the usual potentials, a cutoff of 600 eV or four k-points moved an element's in r²SCAN by under 1% on average. No larger cell was tried, and no second code has repeated a film.", "lab_check": "Against seven measured couplings of Zn, Ga and O in crystalline oxides and hydroxides, r²SCAN's median miss was 20%, which misses our bar of 15%, LAK's 20% and HSE06's 18%. r²SCAN's were 20 to 26% too small at three Ga, 43% at the one Zn, and up to 17% too large at three O. With semicore potentials, which we tried afterwards, its median miss was 18%. We found none at In or H, or in a film.", "series": "Quadrupole couplings: added H atoms in amorphous In–Ga oxide (In:Ga = 1:1)", "cell": {"name": "cell 7, site 74", "atoms_with_no_defect": "In36 Ga36 O108", "side_Å": 13.26, "film's_density_g/cm³": 6.02}, "charge": "+1", "hydrogen_is": "a hydroxyl", "atoms_within_4_Å_of_the_defect_or_described_below,_by_their_numbers_in_this_cell,_xyz_in_Å": "H 180: 0.00 0.00 0.00; O 97: 0.74 0.58 -0.25; O 75: -1.75 0.22 0.38; O 124: 0.25 -1.47 -2.04; In 21: -1.34 2.25 0.48; In 31: 1.71 0.04 -2.05; In 32: 1.83 1.85 1.03; Ga 58: -2.25 -1.05 1.63; O 160: -0.04 2.08 2.15; O 122: 1.42 -3.01 0.07; O 88: -1.72 -2.68 1.00; O 154: 2.16 0.49 2.58; O 74: -2.20 2.15 -1.53; Ga 36: -1.48 -1.70 -2.61; O 177: 0.22 3.49 -0.36; In 6: -3.43 0.32 -0.87; O 162: 2.65 2.16 -0.96; In 20: 0.21 0.41 3.58; O 137: 0.98 1.72 -3.03; Ga 43: 1.19 -3.03 -1.76; O 91: -1.70 -0.59 3.28; Ga 39: 1.32 3.14 -1.85; O 175: -1.96 -0.09 -3.36; O 165: -3.08 -1.86 -1.69", "nuclei": [{"nucleus": "²H of atom 180", "is": "a hydroxyl's H", "neighbours_(and_how_many_O_each_metal_has)": "nearest O at 0.973 and 1.80 Å; its O has In at 2.11 Å (5 O), In at 2.12 Å (6 O)", "C_Q_MHz": {"r²SCAN": 0.265, "LAK": 0.264, "HSE06": 0.266}, "η": {"r²SCAN": 0.07, "LAK": 0.07, "HSE06": 0.07}}, {"nucleus": "¹⁷O of atom 97", "is": "a hydroxyl's O", "neighbours_(and_how_many_O_each_metal_has)": "In at 2.11 Å (5 O), In at 2.12 Å (6 O); H at 0.973 Å", "from_the_defect_Å": 0.97, "in_the_perfect_film": "In at 2.01 Å (5 O), In at 2.04 Å (5 O), In at 2.22 Å (6 O)", "moved_from_there_Å": 0.38, "in_the_perfect_film_in_r²SCAN": {"C_Q_MHz": 4.16, "η": 0.58}, "C_Q_MHz": {"r²SCAN": -5.61, "LAK": -5.74, "HSE06": -5.69}, "η": {"r²SCAN": 0.91, "LAK": 0.77, "HSE06": 0.96}}, {"nucleus": "¹¹⁵In of atom 21", "is": "the most changed metal within 4 Å", "neighbours": "O at 2.07, 2.07, 2.13, 2.17 and 2.18 Å; nearest metal Ga at 3.14 Å", "from_the_defect_Å": 2.66, "in_the_perfect_film": "O at 2.03, 2.16, 2.16, 2.18, 2.22 and 2.23 Å; nearest metal In at 3.12 Å", "moved_from_there_Å": 0.22, "in_the_perfect_film_in_r²SCAN": {"C_Q_MHz": 115, "η": 0.95}, "C_Q_MHz": {"r²SCAN": 68, "LAK": 67, "HSE06": 72}, "η": {"r²SCAN": 0.87, "LAK": 0.9, "HSE06": 0.92}}], "other_atoms_within_4_Å": {"columns": "the atom (and its neighbours), its distance from the defect in Å, C_Q in MHz in the perfect film in r²SCAN, the same here in r²SCAN, LAK and HSE06, and η here in r²SCAN", "rows": ["O 75 (In2Ga) 1.80 4.89 3.25 2.94 3.48 0.70", "O 124 (InGa2) 2.53 5.95 5.87 5.43 6.10 0.57", "In 31 (6 O, was 5 O) 2.67 -278 -274 -273 -289 0.57", "In 32 (5 O) 2.80 365 296 292 311 0.39", "Ga 58 (4 O) 2.97 19.1 17.5 17.4 18.1 0.85", "O 160 (In4) 2.99 1.79 1.66 1.45 1.81 0.73", "O 122 (InGa2) 3.33 5.24 5.30 4.91 5.52 0.70", "O 88 (In2Ga) 3.34 4.43 4.56 4.15 4.83 0.90", "O 154 (In2Ga) 3.40 5.39 5.63 5.16 5.92 0.68", "O 74 (In3Ga) 3.43 -2.60 -2.69 -2.55 2.85 0.99", "Ga 36 (4 O) 3.45 18.7 18.5 18.5 19.1 0.39", "O 177 (InGa2) 3.51 -4.47 4.25 -4.01 4.43 0.98", "In 6 (6 O) 3.55 -500 -395 -392 -417 0.08", "O 162 (In2Ga2) 3.55 3.01 3.36 3.16 3.48 0.20", "In 20 (5 O) 3.61 253 248 244 261 0.48", "O 137 (In3Ga) 3.62 -2.26 -2.61 -2.50 -2.68 0.74", "Ga 43 (4 O) 3.70 -19.2 -17.5 -17.7 -18.3 0.67", "O 91 (In2Ga) 3.75 6.64 6.53 6.05 6.80 0.07", "Ga 39 (4 O) 3.88 12.6 12.7 12.9 13.2 0.86", "O 175 (InGa2) 3.89 4.69 5.09 4.79 5.28 0.15", "O 165 (In3Ga) 3.98 -2.62 -2.52 -2.35 -2.62 0.87"]}, "run_times": ["r²SCAN ground state, with core levels and field gradients, in VASP, 2 runs (180 to 181 atoms): 663 to 847 s each on 16 vCPUs (AMD EPYC).", "LAK ground state, with core levels and field gradients, in VASP (181 atoms): 681 s on 16 vCPUs (AMD EPYC).", "HSE06 ground state, with core levels and field gradients, in VASP (181 atoms): 4,022 s on 16 vCPUs (AMD EPYC)."]}